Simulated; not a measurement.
{"formula": "MgHgBr2", "space_group": "R-3m", "property": "Bader charges", "method": {"name": "r²SCAN+rVV10, with Bader's analysis of the density", "program": "our DFT code", "known_error": "In our tests on over 100 crystals, our DFT code's and VASP's mean charges of an element differed by 0.01 e in the median, and by about 0.3 e at most, in perchlorates, where our DFT code's match a calculation with all the electrons."}, "notes": ["A Bader charge is not an oxidation state: in a salt it's usually smaller, and in an alloy it also counts how the atoms share the space.", "Our own script averages the atoms' charges, and gives any maximum of the density on a bond between two like atoms of a non-metal or metalloid to those atoms.", "The values leave out spin–orbit coupling.", "The remaining notes are on the crystal's structure and ground state.", "The gap of a halide in r²SCAN+rVV10 is typically 25 to 35% too narrow, by our tests.", "With spin–orbit coupling a gap in r²SCAN+rVV10 is usually too narrow, so it needn't be nearer the real one than the gap without."], "caution": "The crystal's structure or ground state is in some doubt; see the notes after the results.", "values": {"mean_charges_e": {"Mg": 1.71, "Hg": 0.0, "Br": -0.86}, "mean_basin_volumes_Å3": {"Mg": 5.7, "Hg": 45.6, "Br": 37.4}}, "structure": {"cell": {"a": 3.767, "c": 31.182}, "sites": [["Mg", "3a", 0, 0, 0], ["Hg", "3b", 0, 0, 0.5], ["Br", "6c", 0, 0, 0.3821]], "relaxed_in": "r²SCAN+rVV10", "starting_structure": "a calculated one from the Alexandria database"}, "ground_state": {"method": "r²SCAN+rVV10", "program": "our DFT code", "energy_above_hull_meV_per_atom": 104, "magnetic_order": "none"}, "notes_on_the_results": {"notes": ["The remaining notes are on the crystal's structure and ground state.", "The crystal's strongest bonds, judged by their lengths, formed layers before its relaxation, and now form a three-dimensional network."]}, "run_times": {"this_property": ["Our DFT code, r²SCAN+rVV10 single point with Bader charges (4 atoms, 432 k-points): 12 s on 4 vCPUs (Intel Xeon)."]}}